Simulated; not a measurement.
{"formula": "Cd2P6O17", "space_group": "P2_1/c", "property": "point defect", "of": {"defect": "In on Cd's site"}, "method": {"name": "HSE06 supercell at one k-point, with the atoms held where r²SCAN left them after a search in PBEsol, and corrected for its size", "program": "VASP 6.6.1, with our DFT code for the band gap and the permittivities, and pydefect 0.10.1 for the correction"}, "notes": ["Only the nearest neighbours are listed, so longer bonds may be left out.", "The remaining notes are on the crystal's structure and ground state.", "The gap in r²SCAN is typically 20 to 30% too narrow, by our tests."], "caution": "Some of these results are doubtful; see the notes after them.", "values": {"host_band_gap_eV": 6.45, "stable_charges": [1, -1], "transition_levels": [{"charges": "+1/-1", "above_valence_band_eV": 4.94, "below_conduction_band_eV": 1.51}]}, "structure": {"cell": {"a": 5.518, "b": 18.145, "c": 7.64, "beta": 111.66}, "sites": [["Cd", "4e", 0.4042, 0.0722, 0.6421], ["P", "4e", 0.0064, 0.0299, 0.1948], ["P", "4e", 0.2123, 0.6773, 0.0269], ["P", "4e", 0.2354, 0.6689, 0.4216], ["O", "2a", 0, 0, 0], ["O", "4e", 0.0115, 0.1178, 0.1578], ["O", "4e", 0.0136, 0.1275, 0.5345], ["O", "4e", 0.1019, 0.7402, 0.4605], ["O", "4e", 0.2392, 0.5117, 0.279], ["O", "4e", 0.2654, 0.0113, 0.3423], ["O", "4e", 0.3228, 0.6875, 0.2538], ["O", "4e", 0.442, 0.6651, 0.9751], ["O", "4e", 0.4503, 0.6396, 0.5841]], "relaxed_in": "r²SCAN", "starting_structure": "a measured one from the Crystallography Open Database"}, "ground_state": {"method": "r²SCAN", "program": "our DFT code", "energy_above_hull_meV_per_atom": 2, "magnetic_order": "none"}, "notes_on_the_results": {"notes": ["By its imaginary polar vibration the perfect crystal would distort at 0 K, and these numbers are for the undistorted form.", "Charges from +1 to −1 were calculated, in a supercell of 150 atoms whose images lie 10.9 Å apart. There, at one mean-value k-point, away from Γ, VASP relaxed eleven defect structures with PBEsol, and then, with r²SCAN, the best at each charge that the defect held. A relaxation stops, often at its first step in the second functional, once it is predicted to gain under 4 meV more in the first or 8 meV in the second, and that gain is counted. One that runs out of steps may have up to 50 meV left. The size correction (after Kumagai and Oba) uses a static permittivity taken as 4.6 to 8.6 by axis. In our DFT code's perturbation theory with r²SCAN a polar vibration is imaginary, at 31i cm⁻¹, so the crystal has no static permittivity of its own, and that vibration is taken as real and very soft.", "VASP then ran HSE06 on three of the defect's structures and on the perfect cell, with the atoms held. Those are the states that were stable in r²SCAN or might become so, and the hybrid hasn't tested any other charge. The valence-band top is the perfect cell's highest level, moved by r²SCAN's step from its k-point to the true top, and the gap of 6.4 eV is HSE06's by our DFT code.", "As the Fermi level rises through the gap, the defect's charge goes from +1 to −1. (+1/−1) lies 4.94 eV above the valence-band top and 1.51 eV below the conduction-band bottom. It takes more than one electron at once (negative U), and there the charge 0 lies 0.14 eV higher.", "Counting from the valence-band top, the study from r²SCAN's energies, in the same gap, has (+1/−1) at 4.90 eV.", "At a charge of +1, it has 6 O at 2.12 to 2.22 Å, where Cd had 6 O at 2.22 to 2.40 Å. At a charge of −1, it has 5 O at 2.47 to 2.72 Å, where Cd had 6 O at 2.22 to 2.40 Å (of which 1 O is now 3.07 Å away), and 3 O atoms have moved 0.7 to 0.9 Å away from the defect's site.", "HSE06 often makes so wide a gap too narrow, by a few tenths of an eV or, in the widest, by over 2 eV, so levels may lie further from one edge or both than is given, and one just inside the true gap may be missed."], "on_the_method": {"known_error": "Twenty donors' levels were 0.13 eV from measured ones on average, but the eight deeper than 0.1 eV were 0.3 off and the worst 1.2."}}, "run_times": {"this_property": ["Our DFT code, r²SCAN single point (50 atoms, 16 k-points): 8 s on 16 vCPUs (AMD EPYC).", "Our DFT code, HSE06 single point with band energies (50 atoms, 10 k-points, bands at 3 k-points): 4.5 min on 32 vCPUs (Intel Xeon).", "Our DFT code, r²SCAN single point with band energies (50 atoms, 24 k-points, bands at 4 k-points): 15 s on 16 vCPUs (AMD EPYC).", "Our DFT code, r²SCAN DFPT Γ-point phonons, permittivity and Born charges with their ground state (50 atoms, 16 k-points, further k-points of its own for the field's response): 6.1 min on 16 vCPUs (Intel Xeon).", "pydefect, finite-size charge corrections, 12 runs: 2 to 4 s each on 4 vCPUs (AMD EPYC), summing to 32 s.", "Its runs, timed or not, include those on the perfect crystal, and the semilocal search for the defect's structures."]}}